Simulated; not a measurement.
{"formula": "GaSiTe3", "space_group": "P-31m", "property": "one free layer's structure and bands, and the energy to peel it off the crystal", "method": {"name": "r²SCAN+rVV10, with HSE06 for the gap that is marked so", "program": "dft", "known_error": "In our tests its exfoliation energies lay within the wide scatter of measurements for three crystals and 35% under the one measurement for a fourth, the gaps of 11 monolayers were on average a fifth narrower than tunnelling spectra give on a substrate (which itself narrows them), and the ionisation energies of three dichalcogenides were within 0.15 eV of the usual values on a substrate, so that with the narrow gaps their affinities came out 0.4 to 0.6 eV too large, while wide-gap BN's ionisation energy was 1.5 eV too small. Those tests were all without HSE06."}, "notes": ["Here k is in the reciprocal vectors of the layer's cell.", "The layer's other figures leave out spin–orbit coupling.", "The shortest contact between the crystal's layers is Te–Te.", "The layer was relaxed with about 14 Å of vacuum between its images, keeping its symmetry, and wasn't tested for distortions or unstable vibrations. Its cell is converged to about 0.3% by its stress, with any steps made between relaxations in fixed cells.", "The space group and the ground state are the bulk crystal's, as are the sizes of the errors in the later notes, though their warnings about the method hold for the layer too.", "The remaining notes are on the crystal's structure and ground state.", "The ground state's two gaps alone don't show whether spin–orbit coupling has inverted the bands.", "With spin–orbit coupling a gap in r²SCAN+rVV10 is usually too narrow, unless the bands are inverted, so it needn't be nearer the real one than the gap without."], "caution": "Some of these results are doubtful; see the notes after them.", "structure": {"free_layer": {"layer_group_in_its_standard_setting": "p-31m", "cell": {"a": 6.887, "b": 6.887, "gamma": 120.0}, "columns": ["element", "x", "y", "height_Å"], "atoms": [["Ga", 0.3333, 0.6667, 0.0], ["Ga", 0.6667, 0.3333, 0.0], ["Si", 0.0, 0.0, -1.15], ["Si", 0.0, 0.0, 1.15], ["Te", 0.0, 0.3522, -1.787], ["Te", 0.3522, 0.0, -1.787], ["Te", 0.6478, 0.6478, -1.787], ["Te", 0.0, 0.6478, 1.787], ["Te", 0.3522, 0.3522, 1.787], ["Te", 0.6478, 0.0, 1.787]], "relaxed_in": "r²SCAN+rVV10"}, "bulk_crystal": {"cell": {"a": 6.887, "c": 7.111}, "sites": [["Ga", "2c", "1/3", "2/3", 0], ["Si", "2e", 0, 0, 0.1615], ["Te", "6k", 0.3515, 0, 0.2524]], "relaxed_in": "r²SCAN+rVV10", "starting_structure": "a calculated one from the Alexandria database"}}, "values": {"exfoliation_energy_meV_per_Å2": 17.5, "exfoliation_energy_meV_per_atom": 72, "exfoliation_energy_from_a_better_stacking_meV_per_Å2": 17.9, "layer_band_gap_eV": 0.77, "layer_gap_is_direct": null, "layer_least_direct_gap_eV": 0.78, "layer_least_direct_gap_at": "a point near k = (0.35, 0.3)", "layer_band_gap_hse06_eV": 1.1, "layer_band_gap_with_spin_orbit_eV": 0.55, "layer_ionisation_energy_eV": 5.42, "layer_electron_affinity_eV": 4.65, "layer_magnetic_order": "none", "layer_thickness_between_outermost_nuclei_Å": 3.57, "layer_strain_when_freed_percent": 0.0, "layer_spacing_in_the_crystal_Å": 7.11, "shortest_contact_between_layers_Å": 4.07}, "ground_state": {"method": "r²SCAN+rVV10", "program": "dft", "energy_above_hull_meV_per_atom": 51, "magnetic_order": "none"}, "notes_on_the_results": {"notes": ["By an estimate from runs of rigid layers, the crystal would gain 0.4 meV/Å² by sliding its layers to another stacking.", "The layer's gap comes out indirect, with its valence top at K and its conduction bottom at a point near k = (0.38, 0.25), but by under 0.1 eV, too little for the method to settle.", "In HSE06, by the DFT code, at the same positions and without spin–orbit coupling, the layer's gap is 1.10 eV, direct or nearly so. The crystal's gap in HSE06 is 0.62 eV.", "In the DFT code's r²SCAN+rVV10, the layer's gap is 0.55 eV with spin–orbit coupling and 0.77 eV without.", "The remaining notes are on the crystal's structure and ground state.", "In r²SCAN+rVV10, a gap as narrow as this crystal's is often half the real one, or less."]}, "run_times": {"this_property": ["r²SCAN+rVV10 single point, 6 runs (10 atoms): from 14 s (25 k-points, cell with vacuum) to 35 s (150 k-points) on 4 vCPUs (AMD EPYC), summing to 1.9 min.", "r²SCAN+rVV10 single point, 3 runs (10 atoms, 150 k-points): 8 to 13 s each on 16 vCPUs (AMD EPYC), summing to 32 s.", "r²SCAN+rVV10 relaxation in a fixed cell, 2 runs (10 atoms, 25 k-points, cell with vacuum): 7 s (4 steps) and 8 s (6 steps) on 16 vCPUs (AMD EPYC).", "r²SCAN+rVV10 single point with band energies, 6 runs (10 atoms, 25 k-points, cell with vacuum): from 11 s (bands at 36 k-points) to 14 s (bands at 42 k-points) on 16 vCPUs (AMD EPYC), summing to 76 s.", "HSE06 single point with band energies (10 atoms, 32 k-points, bands at 4 k-points, cell with vacuum): 38 s on 32 vCPUs (AMD EPYC).", "HSE06 single point with band energies (10 atoms, 4×4×4 k-mesh, bands at 4 k-points): 37 s on 16 vCPUs (AMD EPYC).", "r²SCAN+rVV10+SOC single point with band energies, 2 runs (10 atoms, 32 k-points, cell with vacuum): 22 s (with a search for the band edges over many further k-points) and 23 s (bands at 11 k-points) on 16 vCPUs (AMD EPYC).", "Together these used 82 vCPU-minutes."]}}